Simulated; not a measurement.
{"formula": "MnSiO3", "space_group": "P2_1/c", "property": "the elastic constants, and the bulk, shear and Young's moduli", "method": {"name": "small strains, starting from the crystal as relaxed in SCAN", "program": "VASP 6.6.1", "run_in": "SCAN", "as_run": ["VASP strained the relaxed crystal, in SCAN."], "by_quantity": ["bulk modulus: SCAN, Hill's mean"], "in_general": "The cell is strained slightly along each independent direction, its atoms are relaxed, and the elastic constants are read from the stresses, in the ground state's own method and magnetic order. The moduli are Hill's means for a dense polycrystal at 0 K. They say how a perfect crystal gives at first, and nothing of when it yields or breaks. Our DFT code, VASP or ABINIT gives the forces and stresses, and our own scripts fit the constants to them. Outside our DFT code they also relax the atoms, and they correct VASP's stress for its cutoff."}, "notes": ["VASP strained the relaxed crystal, in SCAN."], "structure": {"cell": {"a": 9.511, "b": 9.284, "c": 5.325, "beta": 102.44}, "sites": [["Mn", "4e", 0.2497, -0.0001, 0.4953], ["Mn", "4e", 0.2498, 0.645, 0.4962], ["Si", "4e", 0.0506, 0.1662, 0.7869], ["Si", "4e", 0.4508, 0.1654, 0.2217], ["O", "4e", 0.1035, 0.2227, 0.0843], ["O", "4e", 0.1243, 0.6636, 0.7798], ["O", "4e", 0.1266, 0.0144, 0.7575], ["O", "4e", 0.3744, 0.6643, 0.2125], ["O", "4e", 0.3764, 0.0112, 0.2374], ["O", "4e", 0.3956, 0.2681, 0.4327]], "relaxed_in": "SCAN", "starting_structure": "a measured one from the Crystallography Open Database"}, "values": {"bulk_modulus_in_GPa": 94, "shear_modulus_in_GPa": 47, "Young's_modulus_in_GPa": 121}, "notes_on_the_results": {"notes": ["Elastic constants in GPa (atoms relaxed under strains of about 1%, x along a and y in the plane of a and b): C₁₁ = 199, C₁₂ = 87.7, C₁₃ = 90.0, C₂₂ = 123, C₂₃ = 62.1, C₃₃ = 156, C₄₄ = 53.8, C₅₅ = 67.4, C₆₆ = 53.9, C₁₅ = −27.9, C₂₅ = −19.2, C₃₅ = −51.8, C₄₆ = −6.3.", "A polycrystal, by Hill's mean: bulk modulus 93.8 GPa, shear modulus 47.2 GPa, Young's modulus 121 GPa, Poisson's ratio 0.28."]}, "run_times": {"this_calculation": ["The learned potential PET-OMat, finite-difference Hessian to precondition DFT's relaxation, 9 runs (40 atoms): 16 to 27 s each on 4 vCPUs (Intel Xeon), summing to 3.4 min.", "VASP, SCAN relaxation in a fixed cell for the elastic constants, 8 runs (40 atoms, 54 k-points, spin-polarised): from 1.8 h (11 steps) to 7.2 h (23 steps) on 32 vCPUs, summing to 33 h.", "VASP, SCAN relaxation in a fixed cell for the elastic constants, unconverged (40 atoms, 54 k-points, spin-polarised, 26 steps): 6.4 h on 32 vCPUs (Intel Xeon).", "VASP, SCAN single point for the elastic constants (40 atoms, 54 k-points, spin-polarised): 21 min on 32 vCPUs (AMD EPYC).", "Together these used 1275 vCPU-hours."]}}